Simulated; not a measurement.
{"formula": "Ag3CuF7", "space_group": "Cm", "property": "band gap", "method": {"name": "HSE06, without phonons or spin–orbit coupling", "program": "dft", "known_error": "In our tests on 44 magnetic insulators of 3d metals, HSE06 missed the measured gap, mostly an edge of absorption, by 0.7 eV on average, and was usually too wide."}, "notes": ["HSE06 can hold up moments and open a false gap in a compound of more than divalent copper that is really a metal.", "Coordinates of k are in the reciprocal axes of the conventional cell.", "The remaining notes are on the crystal's structure and ground state.", "Without a U, r²SCAN can turn an insulating oxide or halide with moments into a metal.", "r²SCAN can give a metal moments that are too large, or that the real one lacks, and can choose the wrong order."], "caution": "The crystal's structure or ground state is in some doubt; see the notes after the results.", "structure": {"cell": {"a": 7.937, "b": 7.114, "c": 6.066, "beta": 119.99}, "sites": [["Ag", "2a", 0, 0, 0], ["Ag", "4b", 0.0065, 0.2937, 0.4832], ["Cu", "2a", 0.4958, 0, 0.9735], ["F", "2a", 0.2978, 0, 0.0714], ["F", "2a", 0.6823, 0, 0.848], ["F", "2a", 0.9871, 0, 0.4017], ["F", "4b", 0.1242, 0.3082, 0.2207], ["F", "4b", 0.374, 0.1997, 0.7319]], "relaxed_in": "r²SCAN", "starting_structure": "a calculated one from the Alexandria database"}, "values": {"band_gap_eV": 0.09, "gap_type": "direct", "valence_top_at": "zone-boundary point k = (0.5, 0.5, 0)", "conduction_bottom_at": "zone-boundary point k = (0.5, 0.5, 0)", "least_direct_gap_eV": 0.09}, "ground_state": {"method": "r²SCAN", "program": "dft", "energy_above_hull_meV_per_atom": 47, "band_gap_eV": 0.0, "magnetic_order": "ferromagnetic", "kind_of_order_is_decided_in_this_method": false}, "notes_on_the_results": {"notes": ["Both edges belong to the minority spin.", "The remaining notes are on the crystal's structure and ground state.", "Started from a learned potential's guess instead, DFT relaxes the crystal into another form, with space group Cm and 13.21 Å³ per atom, which is 6 meV per atom lower, and which the energy above the hull doesn't count."]}, "run_times": {"this_property": ["HSE06 single point with band energies, 3 runs (11 atoms, 100 k-points, spin-polarised): from 1.9 min to 2.0 min (both of those: bands at 7 k-points) on 16 vCPUs (AMD EPYC), summing to 5.9 min.", "PBEsol+U single point, 2 runs (11 atoms, 18 k-points, spin-polarised): 10 to 12 s each on 4 vCPUs (AMD EPYC).", "PBEsol+U search for the lowest filling of the orbitals (11 atoms, 18 k-points, spin-polarised, light settings): 20 s on 4 vCPUs (AMD EPYC).", "HSE06 single point with band energies (11 atoms, 100 k-points, bands at 10 k-points, spin-polarised): 5.8 min on 16 vCPUs (AMD EPYC).", "Together these used 3.2 vCPU-hours."]}}